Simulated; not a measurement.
{"formula": "Hg3RuO2F6", "space_group": "P-3m1", "property": "orbital make-up of the electronic states", "method": {"name": "r²SCAN+rVV10, with Löwdin's projections of the states", "program": "our DFT code", "known_error": "In our tests on 61 crystals, our DFT code and VASP agreed within 0.05 eV on a centre and 1 point on a share nine times in ten, but another choice of orbitals often changes a share by 10 to 60% of itself, and typically moves a centre by 0.1 eV, or by 0.3 for an early metal's d and 0.7 for a metal's p."}, "notes": ["Our DFT code projects the states on free atoms' orbitals, made orthogonal by Löwdin's method, and our own script averages over energy, so counts and shares are approximate.", "A shell's centre is the mean energy of the middle 80% of its filled states, over all its element's atoms, and its marks are the means around their 10% and 90% points. Its count includes its share of the bonds, so a formally empty shell has one too.", "What a shell has below the lowest energy that is counted, as in the 2s bands of N, O and F, is left out, so its count can be short.", "Energies are from the valence-band top, and states are counted down to −12 eV, or −17 for Hg 5d. A shell may have gaps between its marks, so its centre is a mean and needn't be a level. Weight in a distant band can pull a mark far out, and the centre too.", "The shares of the highest filled and the lowest empty state are means over any states that are degenerate with them. Those within 0.3 eV can differ, since a flatter band nearby can outweigh that state.", "The rest of the states lies in shells that aren't named, such as most elements' outer s, or in no orbital, as between the atoms. Most metals' empty p shells aren't projected on, so their neighbours' counts and shares take in part of that weight.", "These states are calculated without spin–orbit coupling, which would split Hg 5d.", "The remaining notes are on the crystal's structure and ground state.", "The ground state's two gaps alone don't show whether spin–orbit coupling has inverted the bands.", "Without a U, the gap in r²SCAN+rVV10 of a compound with moments on an open d shell can be several times too narrow.", "With spin–orbit coupling a gap in r²SCAN+rVV10 is usually too narrow, unless the bands are inverted, so it needn't be nearer the real one than the gap without.", "The magnetic orders were compared without spin–orbit coupling, which is strong on Ru, and can change which is lowest.", "r²SCAN+rVV10 can choose the wrong magnetic order, or give one to a crystal that really has none."], "structure": {"cell": {"a": 6.85, "c": 4.919}, "sites": [["Hg", "3e", 0.5, 0, 0], ["Ru", "1b", 0, 0, 0.5], ["O", "2d", "1/3", "2/3", 0.1141], ["F", "6i", 0.136, 0.864, 0.7134]], "relaxed_in": "r²SCAN+rVV10", "starting_structure": "a calculated one, made by putting other elements into a structure from the Materials Project or the Crystallography Open Database and relaxing it with the learned potential PET-OMat"}, "values": {"filled_shells": {"Hg 5d": {"electrons_per_atom": 9.8, "centre_eV": -6.21, "lower_mark_eV": -7.8, "upper_mark_eV": -3.9}, "Ru 4d": {"electrons_per_atom": 5.6, "centre_eV": -4.0, "lower_mark_eV": -7.6, "upper_mark_eV": -0.2}, "O 2p": {"electrons_per_atom": 5.1, "centre_eV": -4.25, "lower_mark_eV": -8.3, "upper_mark_eV": -2.1}, "F 2p": {"electrons_per_atom": 5.6, "centre_eV": -4.99, "lower_mark_eV": -7.2, "upper_mark_eV": -3.2}}, "shares_within_0.3_eV_of_the_valence_band_top_percent": {"Ru 4d": 71, "F 2p": 26, "the rest": 2}, "shares_within_0.3_eV_of_the_conduction_band_bottom_percent": {"Ru 4d": 70, "F 2p": 20, "O 2p": 2, "Hg 5d": 1, "the rest": 6}, "shares_of_the_highest_filled_state_percent": {"Ru 4d": 72, "F 2p": 26, "the rest": 2}, "shares_of_the_lowest_empty_state_percent": {"Ru 4d": 71, "F 2p": 19, "O 2p": 3, "Hg 5d": 2, "the rest": 6}}, "ground_state": {"method": "r²SCAN+rVV10", "program": "our DFT code", "energy_above_hull_meV_per_atom": 104, "magnetic_order": "antiferromagnetic"}, "run_times": {"this_property": ["Our DFT code, r²SCAN+rVV10 single point with density of states, 2 runs (24 atoms, 600-point k-mesh for the density of states, spin-polarised): 62 s (75 k-points) and 2.3 min (245 k-points) on 16 vCPUs."]}}